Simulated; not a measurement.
{"formula": "Sc2ZnAl3", "space_group": "Pmm2", "property": "optical response and colour of a metal", "method": {"name": "r²SCAN", "program": "dft", "known_error": "In our tests on 21 metals, its reflectance near 633 nm missed the measured one by 4 percentage points in the median, but by 19 to 28 in copper, TiN and AuAl₂, and in an earlier test by 38 in VN."}, "notes": ["The spectrum is that of independent particles, without local fields or spin–orbit coupling. The free electrons' damping isn't calculated, but taken as 0.1 eV. The transitions between bands are smeared by 0.1 eV, and their lifetimes, which would smooth peaks and dips, are left out.", "A reflectance is a flat surface's at normal incidence, and the colour is that of its mirror reflection in daylight. They and ε are means over polarisations. The film is free-standing and has that mean ε, and the sunlight is AM1.5G. The sphere is far smaller than the wavelength, and a value for a range is a mean over photon energy. The dip is the lowest clear local minimum from 390 to 750 nm, and its place is only rough.", "The lowest plasmon is taken as the first energy at which ε₁ rises through zero with an ε₂ under 2, or under 5 if that zero is sharp. The strongest peak of energy loss can lie far higher. Over 8 eV ε₁ often grazes zero, so the plasmon can be many eV wide, and another zero could have counted. Its energy hasn't been tested against measurement."], "values": {"unscreened_plasma_energy_of_free_electrons_eV": 4.34, "least_unscreened_plasma_energy_over_polarisations_eV": 3.82, "polarisation_of_plasmon_and_onset": "along a", "lowest_plasmon_eV": 14.75, "interband_onset_eV": null, "reflectance_percent": {"450 nm": 45, "550 nm": 50, "633 nm": 53, "650 nm": 54}, "permittivity_at_633_nm": {"ε1": 0.17, "ε2": 19}, "dip_in_reflectance": {"wavelength_nm": 460, "reflectance_percent": 45}, "interband_ε2": {"0.5 eV": 34, "0.75 eV": 32, "1 eV": 27, "1.25 eV": 27, "1.5 eV": 24, "2 eV": 18, "3 eV": 16, "5 eV": 10}, "colour_CIELAB": {"L*": 76, "a*": 2, "b*": 4, "C*": 5}, "sunlight_absorbed_by_an_opaque_piece_percent": 44, "daylight_through_a_10_nm_film_percent": 26, "width_of_hyperbolic_range_eV": 0.0, "absorption_of_a_small_sphere_in_water_um2_per_um3": {"400 to 700 nm": 15, "700 to 1350 nm": 5.1}, "mean_interband_ε2_from_800_to_2500_nm": 29}, "structure": {"cell": {"a": 3.198, "b": 4.416, "c": 7.624}, "sites": [["Sc", "1a", 0, 0, 0], ["Sc", "1b", 0, 0.5, 0.4971], ["Zn", "1c", 0.5, 0, 0.667], ["Al", "1c", 0.5, 0, 0.3379], ["Al", "1d", 0.5, 0.5, 0.1648], ["Al", "1d", 0.5, 0.5, 0.8264]], "relaxed_in": "r²SCAN", "starting_structure": "a calculated one from the Alexandria database"}, "ground_state": {"method": "r²SCAN", "program": "dft", "energy_above_hull_meV_per_atom": 11, "magnetic_order": "none"}, "notes_on_the_results": {"notes": ["The free electrons' plasma energy is 4.34 eV (5.1 along a, 4.0 along b and 3.8 along c). The plasmon is given for light polarised along a, where the crystal conducts best. That polarisation's ε₁ first rises through zero at 2.22 eV, but with an ε₂ of 12 that is too damped to count as a plasmon. The lowest zero that is sharp, or has little loss, is the plasmon at 14.75 eV.", "For light polarised along a, the ε₂ of the transitions between bands is already over 1 at 0.3 eV, the lowest energy that is looked at, so no onset is given. A clear window, in which it stays under 1 just above the plasmon, is looked for only where the plasmon lies under 5 eV.", "At 633 nm, by axis, ε is −2.8 + 13i along a, 1.1 + 21i along b and 2.2 + 22i along c. Depending on the polarisation, it reflects 51% along a, 54% along b and 54% along c, a contrast of 3 points.", "The absorption of a small sphere of it in water has no strong, clear peak between 0.5 and 5 eV, but rises to 47 μm² per μm³ by 5 eV. The sphere's plasmon needs ε₁ near −3.5 and a small ε₂.", "From 0.82 eV to 2.22 eV, ε₁ is negative for one polarisation and positive for another, and that is the widest of several such stretches. But to count as hyperbolic it has to be larger in size than ε₂ in both, and no such range is 0.05 eV wide. Within that stretch it comes nearest at 1.40 eV, where ε is −13 + 28i along a, 7.4 + 26i along b and 7.5 + 25i along c.", "The remaining notes are on the crystal's structure and ground state.", "Another structure of this formula, one built by analogy with a form of Zr₂ZnAl₃, in space group R-3m, lies 10 meV per atom below the crystal."]}, "run_times": {"this_property": ["r²SCAN single point with independent-particle optics (6 atoms, 560 k-points, 280-point k-mesh for the optics, 66 bands, k·p interpolation between the k-points): 80 s on 4 vCPUs (Intel Xeon)."]}}